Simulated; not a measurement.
{"formula": "Ba3DyRu2O9", "space_group": "P6_3/mmc", "property": "a calculation that gave no result", "of": {"calculation": "the phonons' Boltzmann equation", "settings": {"functional": "r2SCAN", "temperature": 300, "grain": 100}}, "method": {"name": "the phonons' Boltzmann equation, for the crystal as relaxed in r²SCAN", "program": "our DFT code"}, "notes": ["The remaining notes are on the crystal's structure and ground state.", "Dy is calculated as trivalent, with its 4f electrons held in the core, so their moment and levels are left out. Its PAW file is pslibrary's, regenerated with an added f projector that was set by agreement with VASP.", "r²SCAN can choose the wrong magnetic order, or give one to a crystal that really has none."], "caution": "The crystal's structure or ground state is in some doubt; see the notes after the results.", "structure": {"cell": {"a": 5.911, "c": 14.463}, "sites": [["Ba", "2b", 0, 0, 0.25], ["Ba", "4f", "1/3", "2/3", 0.0982], ["Dy", "2a", 0, 0, 0], ["Ru", "4f", "1/3", "2/3", 0.6617], ["O", "6h", 0.5111, 0.0222, 0.25], ["O", "12k", 0.1758, 0.3516, 0.5886]], "relaxed_in": "r²SCAN", "starting_structure": "a measured one from the Crystallography Open Database"}, "ground_state": {"method": "r²SCAN", "program": "our DFT code", "energy_above_hull_meV_per_atom": 0, "magnetic_order_without_4f_moments": "antiferromagnetic"}, "notes_on_the_results": {"notes": ["The conductivity isn't settled, since in 5 of the 22 pairs of displaced supercells the electrons settled with other magnetic moments than the crystal's at rest.", "The remaining notes are on the crystal's structure and ground state.", "Without a U, the gap in r²SCAN of a compound with moments on an open d shell can be several times too narrow.", "The ground state leaves out spin–orbit coupling, which is strong on Ru, and can change or remove the moments, and with them the order and any gap."]}, "run_times": {"this_calculation": ["Drawing of randomly displaced supercells: 2 s on 4 vCPUs (AMD EPYC).", "Our DFT code, r²SCAN single point, 48 runs (spin-polarised): from 25 s (90 atoms, 3 k-points) to 3.0 min (150 atoms, 6 k-points) on 16 vCPUs (AMD EPYC), summing to 59 min.", "Together these used 16 vCPU-hours."]}}